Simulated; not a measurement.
{"formula": "LuPaO4", "space_group": "P4/mmm", "property": "orbital make-up of the electronic states", "method": {"name": "r²SCAN, with Löwdin's projections of the states", "program": "our DFT code", "known_error": "In our tests on 61 crystals, our DFT code and VASP agreed within 0.05 eV on a centre and 1 point on a share nine times in ten, but another choice of orbitals often changes a share by 10 to 60% of itself, and typically moves a centre by 0.1 eV, or by 0.3 for an early metal's d and 0.7 for a metal's p."}, "notes": ["Our DFT code projects the states on free atoms' orbitals, made orthogonal by Löwdin's method, and our own script averages over energy, so counts and shares are approximate.", "A shell's centre is the mean energy of the middle 80% of its filled states, over all its element's atoms, and its marks are the means around their 10% and 90% points. Its count includes its share of the bonds, so a formally empty shell has one too.", "What a shell has below the lowest energy that is counted, as in the 2s bands of N, O and F, is left out, so its count can be short.", "Energies are from the valence-band top, and states are counted down to −12 eV. A shell may have gaps between its marks, so its centre is a mean and needn't be a level. Weight in a distant band can pull a mark far out, and the centre too.", "In reality the 5f states of Pa are much changed by spin–orbit coupling and by correlation, which are left out, so their figures are only a rough guide.", "The shares of the highest filled and the lowest empty state are means over any states that are degenerate with them. Those within 0.3 eV can differ, since a flatter band nearby can outweigh that state.", "The rest of the states lies in shells that aren't named, such as most elements' outer s, or in no orbital, as between the atoms. Most metals' empty p shells aren't projected on, so their neighbours' counts and shares take in part of that weight.", "The d shells of Lu and Pa are wide enough to take in part of the neighbours' states, so their weight in the filled states can be too high.", "r²SCAN puts Lu's filled 4f levels too high, so their centre is too shallow, and their share of the highest filled states can be too high.", "These states are calculated without spin–orbit coupling, which would split Lu 4f.", "The remaining notes are on the crystal's structure and ground state.", "Few compounds of Pa have been made, so a missing competing phase is likelier than usual.", "Where empty 5f levels set the gap, that in r²SCAN can be far narrower than a hybrid functional's, and we haven't tested it against measurement.", "With spin–orbit coupling a gap in r²SCAN is usually too narrow, so it needn't be nearer the real one than the gap without."], "values": {"filled_shells": {"Lu 5d": {"electrons_per_atom": 1.1, "centre_eV": -3.31, "lower_mark_eV": -4.6, "upper_mark_eV": -1.5}, "Lu 4f": {"electrons_per_atom": 14.0, "centre_eV": -2.27, "lower_mark_eV": -2.7, "upper_mark_eV": -1.7}, "Pa 6d": {"electrons_per_atom": 1.5, "centre_eV": -3.97, "lower_mark_eV": -4.9, "upper_mark_eV": -2.1}, "Pa 5f": {"electrons_per_atom": 1.5, "centre_eV": -2.26, "lower_mark_eV": -3.9, "upper_mark_eV": -1.1}, "O 2p": {"electrons_per_atom": 4.7, "centre_eV": -2.65, "lower_mark_eV": -4.5, "upper_mark_eV": -1.0}}, "shares_within_0.3_eV_of_the_valence_band_top_percent": {"O 2p": 84, "Lu 4f": 14, "Lu 5d": 1, "the rest": 1}, "shares_within_0.3_eV_of_the_conduction_band_bottom_percent": {"Pa 5f": 90, "Lu 5d": 7, "O 2p": 2, "Pa 6d": 1, "the rest": 1}, "shares_of_the_highest_filled_state_percent": {"O 2p": 87, "Lu 4f": 13, "the rest": 1}, "shares_of_the_lowest_empty_state_percent": {"Pa 5f": 89, "Lu 5d": 10, "O 2p": 1}}, "structure": {"cell": {"a": 3.768, "c": 5.298}, "sites": [["Lu", "1a", 0, 0, 0], ["Pa", "1d", 0.5, 0.5, 0.5], ["O", "4i", 0, 0.5, 0.2556]], "relaxed_in": "r²SCAN", "starting_structure": "a calculated one from the Materials Project"}, "ground_state": {"method": "r²SCAN", "program": "our DFT code", "energy_above_hull_meV_per_atom": 0, "magnetic_order": "none"}, "run_times": {"this_property": ["Our DFT code, r²SCAN single point with density of states (6 atoms, 245 k-points, 2,475-point k-mesh for the density of states): 34 s on 4 vCPUs (Intel Xeon)."]}}